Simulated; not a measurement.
{"formula": "MgAg3Ga7", "space_group": "P3m1", "property": "optical response and colour of a metal", "method": {"name": "r²SCAN", "program": "dft", "known_error": "In our tests on 21 metals, its reflectance near 633 nm missed the measured one by 4 percentage points in the median, but by 19 to 28 in copper, TiN and AuAl₂, and in an earlier test by 38 in VN."}, "notes": ["The spectrum is that of independent particles, without local fields or spin–orbit coupling. The free electrons' damping isn't calculated, but taken as 0.1 eV. The transitions between bands are smeared by 0.1 eV, and their lifetimes, which would smooth peaks and dips, are left out.", "A reflectance is a flat surface's at normal incidence, and the colour is that of its mirror reflection in daylight. They and ε are means over polarisations. The film is free-standing and has that mean ε, and the sunlight is AM1.5G. The sphere is far smaller than the wavelength, and a value for a range is a mean over photon energy.", "r²SCAN puts the filled d bands of Ag too high, so any transitions from them begin too low, in a true metal by some tenths of an eV.", "The lowest plasmon is taken as the first energy at which ε₁ rises through zero with an ε₂ under 2, or under 5 if that zero is sharp. The strongest peak of energy loss can lie far higher. Over 8 eV ε₁ often grazes zero, so the plasmon can be many eV wide, and another zero could have counted. Its energy hasn't been tested against measurement."], "structure": {"cell": {"a": 5.945, "c": 6.508}, "sites": [["Mg", "1a", 0, 0, 0], ["Ag", "3d", 0.1679, 0.8321, 0.3461], ["Ga", "1b", "1/3", "2/3", 0.6972], ["Ga", "3d", 0.5098, 0.4902, 0.0245], ["Ga", "3d", 0.8206, 0.1794, 0.6595]], "relaxed_in": "r²SCAN", "starting_structure": "a calculated one from the Alexandria database"}, "values": {"unscreened_plasma_energy_of_free_electrons_eV": 6.68, "least_unscreened_plasma_energy_over_polarisations_eV": 5.29, "polarisation_of_plasmon_and_onset": "across c", "lowest_plasmon_eV": 12.07, "interband_onset_eV": null, "reflectance_percent": {"450 nm": 83, "550 nm": 84, "633 nm": 83, "650 nm": 83}, "permittivity_at_633_nm": {"ε1": -32, "ε2": 25}, "interband_ε2": {"0.5 eV": 248, "0.75 eV": 127, "1 eV": 63, "1.25 eV": 41, "1.5 eV": 32, "2 eV": 23, "3 eV": 8.1, "5 eV": 2.7}, "plasmonic_quality_−ε1/ε2_at_633_nm": 1.3, "colour_CIELAB": {"L*": 93, "a*": -1, "b*": 1, "C*": 1}, "sunlight_absorbed_by_an_opaque_piece_percent": 16, "daylight_through_a_10_nm_film_percent": 14, "width_of_hyperbolic_range_eV": 0.0, "absorption_of_a_small_sphere_in_water_um2_per_um3": {"400 to 700 nm": 5.9, "700 to 1350 nm": 1.7}, "mean_interband_ε2_from_800_to_2500_nm": 89}, "ground_state": {"method": "r²SCAN", "program": "dft", "energy_above_hull_meV_per_atom": 87, "magnetic_order": "none"}, "notes_on_the_results": {"notes": ["The free electrons' plasma energy is 6.68 eV (7.3 across c and 5.3 along c). The plasmon is given for light polarised across c, where the crystal conducts best. With the transitions between bands, the lowest plasmon lies at 12.07 eV, where that polarisation's ε₁ rises through zero and ε₂, with the free electrons' part, is 0.59.", "For light polarised across c, the ε₂ of the transitions between bands is already over 1 at 0.3 eV, the lowest energy that is looked at, so no onset is given. A clear window, in which it stays under 1 just above the plasmon, is looked for only where the plasmon lies under 5 eV.", "At 633 nm, by axis, ε is −40 + 17i across c and −14 + 40i along c. Depending on the polarisation, it reflects 89% across c and 70% along c, a contrast of 18 points by the unrounded values.", "The absorption of a small sphere of it in water has no strong, clear peak between 0.5 and 5 eV, but rises to 125 μm² per μm³ by 5 eV. The sphere's plasmon needs ε₁ near −3.5 and a small ε₂."]}, "run_times": {"this_property": ["r²SCAN single point with independent-particle optics (11 atoms, 448 k-points, 140 bands, k·p interpolation between the k-points): 1.8 min on 4 vCPUs (AMD EPYC)."]}}